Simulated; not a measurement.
{"formula": "MgCr2O2(PO4)2", "space_group": "P1", "property": "effective masses", "method": {"name": "r²SCAN+U without spin–orbit coupling or phonons, as the bare bands' conductivity masses, averaged over each edge's carriers at 300 K", "program": "The DFT code and BoltzTraP2 26.3.1", "known_error": "We have no test on magnets, whose masses depend strongly on the functional and the U."}, "notes": ["A carrier's mass is the harmonic mean over directions.", "The distance to the next band is the least at one k-point, among the states within 0.1 eV of the edge.", "A density-of-states mass is that of one band with both spins which would hold as many carriers.", "The moments are held in their order, which a real crystal may have lost at 300 K. Another order, even of nearly the same energy, can halve or double a heavy mass.", "Values are capped at 50 mₑ. A heavier mass is only rough, and the interpolation's noise can make it far too light.", "These masses can depend strongly on the U, and with the same U two codes differed by a quarter in one of our tests. Real carriers in such a crystal may hop as small polarons, which are left out.", "Coordinates of k are in the reciprocal axes of the conventional cell.", "The remaining notes are on the crystal's structure and ground state.", "r²SCAN+U can choose the wrong magnetic order, or give one to a crystal that really has none."], "caution": "Some of these results are doubtful; see the notes after them.", "structure": {"cell": {"a": 5.179, "b": 5.268, "c": 6.836, "alpha": 106.98, "beta": 107.24, "gamma": 98.04}, "sites": [["Mg", "1a", 0, 0, 0], ["Cr", "1a", 0.7344, 0.3684, 0.7743], ["Cr", "1a", 0.7445, 0.3886, 0.2851], ["P", "1a", 0.0751, 0.0111, 0.5338], ["P", "1a", 0.4181, 0.7342, 0.0273], ["O", "1a", 0.0489, 0.7051, 0.4302], ["O", "1a", 0.1089, 0.6311, 0.8767], ["O", "1a", 0.3738, 0.1477, 0.6898], ["O", "1a", 0.428, 0.0412, 0.1315], ["O", "1a", 0.4813, 0.5864, 0.19], ["O", "1a", 0.6257, 0.7098, 0.9039], ["O", "1a", 0.6776, 0.412, 0.5212], ["O", "1a", 0.8348, 0.3153, 0.0406], ["O", "1a", 0.893, 0.0534, 0.6812], ["O", "1a", 0.9875, 0.1292, 0.3478]], "relaxed_in": "r²SCAN+U (U = 1 eV on Cr)", "starting_structure": "a calculated one from the Materials Project"}, "values": {"electron_mass_mₑ": 0.65, "electron_masses_by_direction_mₑ": {"along c": 0.22, "at 28° from the normal to the bc plane": "over 50", "at 9° from [1−10]": "over 50"}, "electron_density_of_states_mass_mₑ": 4.8, "effective_density_of_conduction_states_at_300_K_per_cm3": 2.6e+20, "conduction_bottom_at": "zone-boundary point k = (0, 0, 0.5)", "distance_to_the_next_conduction_band_of_its_spin_eV": 0.16, "distance_to_the_conduction_bottom_of_the_other_spin_eV": 1.93, "hole_mass_mₑ": 0.46, "hole_masses_by_direction_mₑ": {"at 4° from c": 0.16, "at 28° from [111]": 6.5, "at 4° from [1−10]": 17}, "hole_density_of_states_mass_mₑ": 1.4, "effective_density_of_valence_states_at_300_K_per_cm3": 4e+19, "valence_top_at": "zone-boundary point k = (0.5, 0.5, −0.5)", "distance_to_the_next_valence_band_of_its_spin_eV": 0.51, "distance_to_the_valence_top_of_the_other_spin_eV": 1.1}, "ground_state": {"method": "r²SCAN+U", "program": "dft", "energy_above_hull_meV_per_atom": 36, "magnetic_order": "ferromagnetic"}, "notes_on_the_results": {"notes": ["The conduction band comes within 0.02 eV of its bottom at the zone-boundary point k = (0.5, 0.5, −0.5) too.", "Electrons, whose edge lies at the zone-boundary point k = (0, 0, 0.5): 0.22 mₑ along c, 56 at 28° from the normal to the bc plane and 150 at 9° from [1−10], with a harmonic mean of 0.65. Their band comes within 0.02 eV of that edge at the zone-boundary point k = (0.5, 0.5, −0.5), where the gap counts as direct. Their density-of-states mass, that of one band with both spins which would hold as many carriers as all their valleys do, is 4.77 mₑ. At the edge's own wavevector, the next band of its spin lies 0.31 eV higher. Among the states within 0.1 eV of the edge, that vertical distance falls to about 0.16 eV. The other spin's edge lies about 1.93 eV higher.", "The gap of these bands, 0.29 eV, is well under HSE06's, 1.36, but HSE06 can overstate the gaps of such compounds, so either may be the nearer.", "The real crystal may be a metal, without these band edges.", "A check of the slopes at some points suggests that the interpolation makes the electrons about 12% too heavy.", "The remaining notes are on the crystal's structure and ground state.", "The crystal's relaxation moved far from the starting structure.", "Learned potentials relaxed some other structures of this formula and put them higher, and DFT didn't calculate them, so one may still be lower.", "In our tests on oxides of tetravalent or pentavalent Cr, so narrow a gap in r²SCAN with a U was typically a quarter of HSE06's. So it may be several times too narrow, though the only one that we could set against measurement was too wide."]}, "run_times": {"this_property": ["r²SCAN+U single point with band energies, 5 runs (15 atoms, 245 k-points, spin-polarised): from 39 s (bands at 273 k-points) to 64 s (bands at 320 k-points) on 16 vCPUs (AMD EPYC), summing to 4.0 min.", "BoltzTraP2, band interpolation and Boltzmann transport (15 atoms, 3 bands, 725 irreducible k-points): 16 s on 4 vCPUs (Intel Xeon).", "Together these used 65 vCPU-minutes."]}}